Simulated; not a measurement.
{"formula": "BaScF5", "space_group": "Immm", "property": "orbital make-up of the electronic states", "method": {"name": "r²SCAN, with Löwdin's projections of the states", "program": "our DFT code", "known_error": "In our tests on 61 crystals, our DFT code and VASP agreed within 0.05 eV on a centre and 1 point on a share nine times in ten, but another choice of orbitals often changes a share by 10 to 60% of itself, and typically moves a centre by 0.1 eV, or by 0.3 for an early metal's d and 0.7 for a metal's p."}, "notes": ["Our DFT code projects the states on free atoms' orbitals, made orthogonal by Löwdin's method, and our own script averages over energy, so counts and shares are approximate.", "A shell's centre is the mean energy of the middle 80% of its filled states, over all its element's atoms, and its marks are the means around their 10% and 90% points. Its count includes its share of the bonds, so a formally empty shell has one too.", "What a shell has below the lowest energy that is counted, as in the 2s bands of N, O and F, is left out, so its count can be short.", "Energies are from the valence-band top, and states are counted down to −12 eV, or −17 for Ba 5p. A shell may have gaps between its marks, so its centre is a mean and needn't be a level. Weight in a distant band can pull a mark far out, and the centre too.", "The shares of the highest filled and the lowest empty state are means over any states that are degenerate with them. Those within 0.3 eV can differ, since a flatter band nearby can outweigh that state.", "The rest of the states lies in shells that aren't named, such as most elements' outer s, or in no orbital, as between the atoms. Most metals' empty p shells aren't projected on, so their neighbours' counts and shares take in part of that weight.", "The empty d shell of Ba is projected on for the shares, and not for the counts.", "The d shells of Ba and Sc are wide enough to take in part of the neighbours' states, so their weight in the filled states can be too high.", "These states are calculated without spin–orbit coupling, which would split Ba 5p.", "The remaining notes are on the crystal's structure and ground state.", "The gap of a halide in r²SCAN is typically 25 to 35% too narrow, by our tests."], "caution": "The crystal's structure or ground state is in some doubt; see the notes after the results.", "structure": {"cell": {"a": 4.168, "b": 7.228, "c": 9.025}, "sites": [["Ba", "2a", 0, 0, 0], ["Sc", "2c", 0.5, 0.5, 0], ["F", "2d", 0.5, 0, 0.5], ["F", "4h", 0, 0.2807, 0.5], ["F", "4i", 0, 0, 0.2812]], "relaxed_in": "r²SCAN", "starting_structure": "a calculated one from the Alexandria database"}, "values": {"filled_shells": {"Ba 5p": {"electrons_per_atom": 5.9, "centre_eV": -8.25, "lower_mark_eV": -8.4, "upper_mark_eV": -6.8}, "Sc 3d": {"electrons_per_atom": 1.0, "centre_eV": -1.75, "lower_mark_eV": -2.5, "upper_mark_eV": -0.9}, "F 2p": {"electrons_per_atom": 5.7, "centre_eV": -1.06, "lower_mark_eV": -2.1, "upper_mark_eV": -0.2}}, "shares_within_0.3_eV_of_the_valence_band_top_percent": {"F 2p": 97, "Ba 5d": 1, "Sc 3d": 1, "the rest": 1}, "shares_within_0.3_eV_of_the_conduction_band_bottom_percent": {"Sc 3d": 93, "F 2p": 5, "Ba 5d": 1, "the rest": 1}, "shares_of_the_highest_filled_state_percent": {"F 2p": 98, "the rest": 2}, "shares_of_the_lowest_empty_state_percent": {"Sc 3d": 96, "F 2p": 3, "Ba 5d": 1}}, "ground_state": {"method": "r²SCAN", "program": "our DFT code", "energy_above_hull_meV_per_atom": 84, "magnetic_order": "none"}, "notes_on_the_results": {"notes": ["The highest energy at which Ba 5p holds most of the states is −8.12 eV, and the next band begins 5.20 eV above that.", "The remaining notes are on the crystal's structure and ground state.", "Another structure of this formula, one built by analogy with a form of BaYF₅, in space group C2/c, lies 52 meV per atom below the crystal."]}, "run_times": {"this_property": ["Our DFT code, r²SCAN single point with density of states, 2 runs (7 atoms, 7×7×7 k-mesh, 15×15×15 k-mesh for the density of states): 15 to 16 s each on 16 vCPUs (AMD EPYC).", "Of these, the runs added for the analysis of the shells (methods run: r²SCAN) used 4.0 vCPU-minutes.", "Of these, the runs added for the analysis of the band edges (methods run: r²SCAN) used 4.3 vCPU-minutes.", "A calculation may also rest on runs that weren't added for it."]}}